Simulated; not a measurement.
{"material": "amorphous SiO₂/largely crystalline HfO₂ with an oxide layer of 50% Be and 50% Ge", "family": "dipole layers between amorphous silica and largely crystalline hafnia", "design": {"dopant": "Be", "codopant": "Ge", "share": 50}, "added_cations_1e14_per_cm2": {"Be": 3.63, "Ge": 3.63}, "method": "Learned potentials made this structure. NEP89 quenched the two films, and PET-MAD relaxed them, and then, with every mass set to 25 u, melted the middle of the stack at 5000 K, held it at 3200 K for 4.5 ps, cooled it to 1400 K in 9 ps and then to 100 K, and relaxed it. r²SCAN at 500 eV (PAW, Γ point, dipole correction) then relaxed it for up to 12 steps, towards 0.12 eV/Å. Atoms tagged 0 stayed where the potentials put them, and those tagged 2 moved as one body. The undoped stacks' and crystalline oxides' values were calculated beforehand in the DFT code, with the same PAW files. A threshold shift is the vacuum step of a blank, which is the same stack with a layer of HfO₂, less this stack's.", "check_against_measurements": "This method missed its check: for six elements, differences between mean shifts were 0.32 V off, where 0.25 was allowed and predicting no change gives 0.44. That supports a large change's direction, and not its size. The other quantities are unchecked. No measured shift was compared for Be. No measured shift was compared for Ge.", "limits": "There is no silicon channel, gate metal or fixed charge, and the layer was put at the interface by hand. The potentials have no explicit long-range electrostatics. PET-MAD's energies favour large dipoles more than r²SCAN's do, so it probably exaggerates differences between layers. The slab's free faces can set its gap. The melt's height is fixed by an assumed volume for each oxide, which the added thickness mostly repeats.", "note": "This is one small glass. Its step scatters from glass to glass by 0.6 to 1.2 V, depending on the layer, so only the mean of many is a prediction. A state's shares are as the DFT code divides it among the atoms, and another division would give other shares.", "zero_of_the_shifts": "The blank only adds HfO₂ to HfO₂, which should shift nothing, yet its vacuum step lies 0.26 ± 0.05 V from that of the stack with no layer, for an unknown cause. So the zero of these shifts is unsure by about that much, and those from the blank were mostly more negative than the measured ones.", "threshold_shift_of_all_cells_V": {"mean": 0.158, "standard_error": 0.072, "cells": 126, "mean_from_the_stack_with_no_layer": 0.423}, "r2SCAN": {"vacuum_step_hafnia_less_silica_eV": -0.804, "slab_gap_eV": 4.223, "highest_filled_state_shares": {"O": 0.95, "Si": 0.0, "Hf": 0.05, "Ge": 0.0, "Be": 0.0}, "lowest_empty_state_shares": {"O": 0.39, "Si": 0.0, "Hf": 0.6, "Ge": 0.01, "Be": 0.0}, "threshold_shift_V": -0.689, "largest_force_left_eV_per_angstrom": 0.148, "dopants": {"Be": {"effective_coordination_number": 3.64, "oxygen_bond_angstrom": 1.632, "share_of_its_oxygens_on_Si": 0.43, "share_of_its_oxygens_on_Hf": 0.64}, "Ge": {"effective_coordination_number": 4.22, "oxygen_bond_angstrom": 1.789, "share_of_its_oxygens_on_Si": 0.22, "share_of_its_oxygens_on_Hf": 0.83}}, "Si_O_Si_bridges": 42, "oxygens_on_one_Si": 12, "O_O_bonds": 0}, "HSE06_on_that_structure": {"vacuum_step_hafnia_less_silica_eV": -0.883, "slab_gap_eV": 5.271}, "structure_from_the_learned_potentials": {"cell_angstrom": [10.5, 10.5, 28.0], "elements": "O Si Si O O Si Si O O Si O O Si O O O O O Si O O O O O O O O O Si O O Si O O O Si Si O O O Si O O O Si O O Si O O Si Si Si O Si O O O O Si O O Si Si Si O Si Si O O O O Hf Hf O Hf Hf O O O Hf Hf O O O O O O O O O O Hf O O O Hf Hf Hf O O O O O O Hf O Hf O O O O O O O O O Hf Hf Hf O O O Hf O O O Hf O O Hf Hf Hf O O Hf O O Hf O O Hf O Hf O Ge Be O O O Be O Ge O Be O Ge Be O O O O Ge O", "tags": "10001011111010010011000010101010111011110000100001011100011010100010011012111211221212221212222112122111222112121122222121111112121121222211112211111111111111111111", "positions_angstrom": [[10.002, 0.172, 9.591], [2.773, 7.508, 5.934], [5.548, 6.995, 6.738], [3.584, 1.217, 7.679], [2.436, 0.664, 10.08], [3.217, 6.475, 8.444], [10.06, 5.251, 10.52], [3.203, 4.038, 12.863], [4.81, 10.484, 9.643], [5.675, 2.757, 16.028], [8.482, 2.417, 9.015], [2.497, 7.604, 7.533], [1.825, 9.875, 10.91], [8.548, 8.969, 5.776], [0.393, 4.509, 6.512], [2.715, 2.713, 15.161], [6.854, 7.806, 7.25], [10.115, 5.268, 8.875], [3.766, 1.16, 9.289], [6.679, 6.193, 15.901], [9.142, 8.653, 8.346], [6.147, 5.694, 5.976], [2.276, 0.732, 5.546], [8.913, 0.657, 7.313], [1.013, 4.928, 11.232], [10.33, 0.14, 5.169], [2.868, 8.972, 11.697], [8.212, 4.478, 7.22], [9.144, 7.771, 12.149], [4.796, 1.503, 5.396], [9.03, 4.09, 10.988], [2.027, 4.667, 6.466], [3.385, 6.813, 10.024], [8.871, 9.264, 11.542], [4.241, 2.69, 9.699], [0.05, 9.358, 8.766], [5.499, 3.709, 9.509], [6.285, 9.296, 14.78], [6.105, 9.637, 11.842], [2.29, 8.604, 14.7], [6.69, 4.342, 6.677], [7.545, 0.778, 5.052], [4.416, 7.71, 5.782], [2.776, 3.269, 6.056], [9.65, 0.152, 11.177], [5.593, 3.934, 7.819], [2.401, 5.958, 5.498], [9.656, 5.201, 7.328], [9.346, 6.672, 6.717], [8.782, 1.508, 11.495], [8.824, 0.057, 5.781], [1.856, 4.873, 12.645], [6.083, 9.691, 10.228], [1.103, 8.771, 9.851], [1.202, 10.078, 5.874], [2.55, 5.073, 7.954], [4.798, 6.534, 8.098], [9.46, 6.68, 10.983], [5.478, 5.226, 10.148], [6.364, 1.635, 5.81], [6.629, 3.019, 10.486], [6.475, 1.238, 7.392], [8.24, 2.759, 10.584], [3.366, 1.736, 6.163], [7.773, 1.135, 8.375], [0.888, 9.844, 7.464], [5.094, 6.787, 10.345], [8.456, 7.984, 7.042], [6.737, 3.186, 5.564], [2.373, 6.497, 12.76], [7.306, 0.019, 9.501], [1.851, 8.677, 5.28], [4.447, 3.976, 18.801], [4.528, 2.376, 22.522], [6.018, 1.307, 15.457], [6.781, 6.308, 18.024], [1.13, 8.78, 18.741], [2.777, 1.227, 22.946], [6.966, 3.373, 16.755], [10.088, 4.847, 19.277], [2.775, 10.293, 21.418], [6.28, 10.292, 21.417], [8.516, 7.276, 18.671], [4.527, 3.629, 20.94], [9.964, 10.47, 14.927], [6.28, 8.919, 22.887], [9.778, 8.918, 22.898], [8.039, 8.881, 20.935], [0.64, 0.035, 11.859], [2.775, 6.48, 22.947], [6.242, 10.188, 19.37], [4.528, 0.904, 21.131], [9.775, 5.038, 21.423], [8.027, 6.157, 21.127], [6.278, 1.227, 22.945], [9.276, 7.625, 15.632], [10.002, 0.616, 16.789], [4.527, 7.626, 22.519], [2.379, 6.06, 17.505], [1.019, 8.88, 20.935], [8.03, 3.631, 20.938], [4.634, 10.266, 17.137], [6.397, 8.546, 17.355], [8.791, 4.657, 14.786], [1.026, 0.908, 21.13], [2.774, 5.04, 21.425], [4.526, 6.154, 21.132], [3.16, 1.113, 17.762], [9.838, 9.93, 19.11], [6.279, 3.668, 22.893], [9.584, 2.385, 18.077], [8.03, 0.907, 21.126], [2.309, 5.972, 15.536], [1.289, 1.441, 17.413], [1.026, 3.629, 20.943], [2.773, 8.92, 22.886], [6.277, 6.479, 22.945], [8.03, 2.374, 22.52], [6.277, 5.04, 21.422], [7.917, 9.165, 18.798], [4.528, 8.879, 20.935], [4.541, 5.482, 17.24], [8.762, 5.494, 17.209], [8.865, 3.604, 16.587], [6.243, 4.764, 19.227], [5.94, 7.404, 19.397], [1.078, 4.231, 16.984], [8.029, 7.626, 22.518], [2.865, 2.523, 19.099], [9.773, 3.666, 22.896], [6.034, 8.216, 13.22], [0.791, 3.253, 18.826], [1.024, 7.627, 22.519], [0.688, 9.419, 16.92], [9.774, 6.475, 22.947], [9.778, 10.288, 21.42], [9.777, 1.223, 22.948], [1.025, 6.155, 21.131], [4.756, 8.854, 18.773], [2.728, 4.998, 19.21], [0.622, 6.926, 18.154], [0.271, 8.735, 14.864], [2.777, 3.669, 22.898], [1.026, 2.373, 22.525], [4.785, 7.129, 11.909], [1.161, 3.452, 15.286], [5.201, 5.602, 15.586], [10.2, 2.461, 15.508], [0.838, 4.441, 13.855], [3.012, 7.833, 18.18], [3.145, 7.481, 11.649], [4.702, 6.824, 14.527], [8.392, 6.19, 15.427], [2.812, 10.145, 19.178], [3.687, 3.517, 14.215], [5.052, 3.906, 15.008], [2.98, 7.071, 14.38], [9.705, 6.154, 18.403], [10.387, 7.844, 13.141], [4.628, 2.574, 17.31], [5.968, 8.063, 9.825], [7.959, 0.005, 17.079], [6.288, 10.165, 16.273], [7.77, 7.331, 12.954]]}, "structure_after_r2SCAN": {"cell_angstrom": [10.5, 10.5, 28.0], "elements": "O Si Si O O Si Si O O Si O O Si O O O O O Si O O O O O O O O O Si O O Si O O O Si Si O O O Si O O O Si O O Si O O Si Si Si O Si O O O O Si O O Si Si Si O Si Si O O O O Hf Hf O Hf Hf O O O Hf Hf O O O O O O O O O O Hf O O O Hf Hf Hf O O O O O O Hf O Hf O O O O O O O O O Hf Hf Hf O O O Hf O O O Hf O O Hf Hf Hf O O Hf O O Hf O O Hf O Hf O Ge Be O O O Be O Ge O Be O Ge Be O O O O Ge O", "tags": "10001011111010010011000010101010111011110000100001011100011010100010011012111211221212221212222112122111222112121122222121111112121121222211112211111111111111111111", "positions_angstrom": [[10.008, 0.196, 9.56], [2.773, 7.508, 5.934], [5.548, 6.995, 6.738], [3.584, 1.217, 7.679], [2.406, 0.726, 10.076], [3.217, 6.475, 8.444], [9.954, 5.352, 10.505], [3.026, 4.347, 12.791], [4.784, 10.494, 9.591], [5.5, 3.618, 15.844], [8.468, 2.434, 8.999], [2.497, 7.604, 7.533], [1.819, 9.937, 10.91], [8.548, 8.969, 5.776], [0.393, 4.509, 6.512], [2.453, 3.374, 15.303], [6.854, 7.806, 7.25], [10.115, 5.268, 8.875], [3.75, 1.188, 9.284], [6.285, 7.149, 15.372], [9.142, 8.653, 8.346], [6.147, 5.694, 5.976], [2.276, 0.732, 5.546], [8.913, 0.657, 7.313], [0.944, 5.125, 11.117], [10.33, 0.14, 5.169], [2.942, 9.095, 11.665], [8.212, 4.478, 7.22], [9.05, 7.894, 12.191], [4.796, 1.503, 5.396], [8.975, 4.15, 10.963], [2.027, 4.667, 6.466], [3.409, 6.847, 10.016], [8.795, 9.34, 11.478], [4.22, 2.714, 9.696], [0.05, 9.358, 8.766], [5.481, 3.727, 9.504], [5.874, 10.089, 14.456], [6.06, 9.688, 11.778], [1.895, 9.486, 14.298], [6.69, 4.342, 6.677], [7.545, 0.778, 5.052], [4.416, 7.71, 5.782], [2.776, 3.269, 6.056], [9.615, 0.201, 11.131], [5.593, 3.934, 7.819], [2.401, 5.958, 5.498], [9.656, 5.201, 7.328], [9.346, 6.672, 6.717], [8.778, 1.561, 11.454], [8.824, 0.057, 5.781], [1.732, 5.234, 12.536], [6.059, 9.708, 10.185], [1.103, 8.802, 9.872], [1.202, 10.078, 5.874], [2.55, 5.073, 7.954], [4.798, 6.534, 8.098], [9.285, 6.736, 11.057], [5.488, 5.245, 10.146], [6.364, 1.635, 5.81], [6.607, 3.028, 10.466], [6.475, 1.238, 7.392], [8.216, 2.801, 10.56], [3.366, 1.736, 6.163], [7.773, 1.135, 8.375], [0.888, 9.844, 7.464], [5.13, 6.813, 10.357], [8.456, 7.984, 7.042], [6.737, 3.186, 5.564], [2.206, 6.846, 12.57], [7.301, 0.025, 9.482], [1.851, 8.677, 5.28], [4.092, 4.983, 18.489], [4.128, 3.464, 22.187], [5.648, 2.195, 15.132], [6.396, 7.406, 17.643], [0.772, 9.828, 18.426], [2.377, 2.315, 22.612], [6.844, 4.208, 16.441], [9.646, 5.767, 18.833], [2.375, 11.381, 21.084], [5.88, 11.38, 21.082], [8.122, 8.313, 18.428], [4.127, 4.717, 20.606], [9.575, 11.335, 14.607], [5.88, 10.007, 22.552], [9.378, 10.006, 22.564], [7.638, 9.969, 20.601], [0.592, 0.055, 11.855], [2.375, 7.568, 22.613], [5.826, 11.241, 19.024], [4.128, 1.992, 20.797], [9.375, 6.126, 21.088], [7.627, 7.244, 20.793], [5.878, 2.315, 22.61], [8.799, 8.634, 15.404], [9.569, 1.508, 16.508], [4.127, 8.714, 22.184], [1.926, 7.062, 17.272], [0.619, 9.968, 20.601], [7.63, 4.719, 20.604], [4.222, 11.192, 16.76], [5.975, 9.482, 17.023], [8.757, 5.554, 14.721], [0.626, 1.995, 20.795], [2.374, 6.128, 21.091], [4.126, 7.242, 20.798], [2.823, 2.146, 17.294], [9.443, 10.932, 18.739], [5.879, 4.756, 22.559], [9.237, 3.229, 17.954], [7.629, 1.995, 20.792], [1.646, 6.983, 15.333], [0.877, 2.3, 17.226], [0.626, 4.717, 20.608], [2.373, 10.007, 22.552], [5.877, 7.566, 22.611], [7.629, 3.462, 22.186], [5.877, 6.128, 21.088], [7.492, 10.173, 18.494], [4.128, 9.967, 20.601], [4.088, 6.397, 16.891], [8.239, 6.607, 16.927], [8.695, 4.69, 16.617], [5.846, 5.865, 18.871], [5.607, 8.484, 19.109], [0.671, 5.078, 16.777], [7.629, 8.714, 22.184], [2.524, 3.52, 18.695], [9.373, 4.754, 22.562], [5.777, 8.518, 13.349], [0.453, 4.083, 18.618], [0.624, 8.715, 22.185], [0.327, 10.324, 16.566], [9.374, 7.563, 22.613], [9.378, 11.376, 21.086], [9.377, 2.311, 22.613], [0.625, 7.243, 20.797], [4.346, 9.886, 18.466], [2.355, 5.995, 18.93], [0.212, 7.951, 17.937], [-0.123, 9.602, 14.631], [2.377, 4.757, 22.563], [0.626, 3.461, 22.19], [4.816, 7.193, 11.898], [0.833, 4.112, 15.236], [4.745, 6.416, 15.351], [9.789, 3.294, 15.398], [0.68, 4.947, 13.724], [2.624, 8.809, 17.897], [3.211, 7.586, 11.551], [4.126, 7.605, 14.37], [8.086, 7.107, 14.994], [2.452, 11.173, 18.829], [3.46, 4.061, 14.208], [4.745, 4.728, 14.872], [2.41, 7.879, 14.07], [9.268, 7.2, 18.098], [10.253, 8.071, 13.206], [4.519, 3.463, 17.174], [5.977, 8.082, 9.778], [7.538, 0.914, 16.724], [5.885, 11.047, 15.9], [7.657, 7.603, 13.107]]}, "run_times": ["melt and quench of 2 cells with the learned potential PET-MAD, 64 runs (164 atoms): 3,076 to 6,267 s each on 4 vCPUs (AMD EPYC).", "r²SCAN relaxation, 128 runs (164 atoms): 103 to 547 s each on 16 vCPUs (AMD EPYC, Intel Xeon).", "HSE06 single point, 4 runs (164 atoms): 415 to 1,285 s each on 16 vCPUs (AMD EPYC, Intel Xeon)."]}